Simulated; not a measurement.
{"series": "Loss of NHtBu from MCl3(NHtBu) as a radical, in the gas", "what_changes": "the central atom, M", "about": "These values are gathered from the members' own records, and the series may have further members that aren't given here. A pair of members is compared in the methods that have both. The methods disagree on it if two put it in opposite orders, each by more than any stated margin, and it's otherwise too close to tell if one is within that margin. Signs are counted likewise. A percentage is null where the mean size is within the margin. Agreement between methods doesn't show that they're right.", "quantities": [{"quantity": "the reaction's enthalpy at 298 K, in kJ/mol", "methods_and_checks": [{"for": ["TiCl3(NHtBu)", "ZrCl3(NHtBu)", "HfCl3(NHtBu)", "VCl3(NHtBu)"], "about": "Single points, in Gaussian bases, on PBE0-D3(BJ) structures, with shared vibrational and spin–orbit terms. CCSD(T) is in a triple-zeta basis, with MP2's correction to quadruple zeta. A member may never have been made. The check that follows covers only the members that are marked as within it. On 30 measured transition metals' bond enthalpies (nearly all to F, Cl or methyl, and none of them to Zr or Hf), ωB97M-V is off by a mean of 18 kJ/mol (4.8%), and passes the marks that were set beforehand."}, {"for": ["SiCl3(NHtBu)", "GeCl3(NHtBu)", "SnCl3(NHtBu)"], "about": "Single points, in Gaussian bases, on PBE0-D3(BJ) structures, with shared vibrational and spin–orbit terms. CCSD(T) is in a triple-zeta basis, with MP2's correction to quadruple zeta. A member may never have been made. The check that follows covers only the members that are marked as within it. On 36 measured main-group bond enthalpies (nearly all to H, halogens or alkyls, and none of them to Ga or In), ωB97M-V is off by a mean of 10 kJ/mol (3.1%), and passes the marks that were set beforehand."}], "members": [{"member": "TiCl3(NHtBu)", "note": "ωB97M-V's reaction energy is 36 kJ/mol below CCSD(T)'s 351 (both electronic), so the main value is unsure.", "ωB97M-V": 304.8, "PBE0-D3(BJ)": 313.4, "r²SCAN-D4": 331.8, "ωB97M(2)": 336.4, "CCSD(T)": 340.9}, {"member": "ZrCl3(NHtBu)", "ωB97M-V": 402.5, "PBE0-D3(BJ)": 395.7, "r²SCAN-D4": 388.6, "ωB97M(2)": 409.4, "CCSD(T)": 409.6}, {"member": "HfCl3(NHtBu)", "ωB97M-V": 432.4, "PBE0-D3(BJ)": 421.1, "r²SCAN-D4": 413.4, "ωB97M(2)": 440.2, "CCSD(T)": 438.8}, {"member": "VCl3(NHtBu)", "note": "ωB97M-V's reaction energy is 44 kJ/mol below CCSD(T)'s 320 (both electronic), so the main value is unsure. The DFT code warned of VCl3 in CCSD(T) (reference not lowest), so that method's value is less sure.", "ωB97M-V": 265.1, "PBE0-D3(BJ)": 275.7, "r²SCAN-D4": 301.5, "ωB97M(2)": 314.5, "CCSD(T)": 308.9}, {"member": "SiCl3(NHtBu)", "ωB97M-V": 443.1, "PBE0-D3(BJ)": 416.2, "r²SCAN-D4": 400.9, "ωB97M(2)": 445.1, "CCSD(T)": 439.2}, {"member": "GeCl3(NHtBu)", "ωB97M-V": 328.3, "PBE0-D3(BJ)": 315.0, "r²SCAN-D4": 299.5, "ωB97M(2)": 342.6, "CCSD(T)": 341.9}, {"member": "SnCl3(NHtBu)", "ωB97M-V": 281.9, "PBE0-D3(BJ)": 266.6, "r²SCAN-D4": 253.0, "ωB97M(2)": 293.2, "CCSD(T)": 290.4}], "agreement": {"margin": 4.0, "all methods": {"on_each_member's_sign": {"agree": 7, "disagree": 0}, "on_each_pair's_order": {"agree": 17, "disagree": 3, "too_close_to_tell": 1}}, "PBE0-D3(BJ) against ωB97M-V": {"on_each_member's_sign": {"agree": 7, "disagree": 0}, "on_each_pair's_order": {"agree": 18, "disagree": 2, "too_close_to_tell": 1}, "mean_difference": -7.77, "mean_absolute_difference_as_percent_of_the_mean_size": 3.8, "mean_absolute_difference_in_changes_between_members_as_percent_of_their_mean_size": 17.9}, "r²SCAN-D4 against ωB97M-V": {"on_each_member's_sign": {"agree": 7, "disagree": 0}, "on_each_pair's_order": {"agree": 17, "disagree": 3, "too_close_to_tell": 1}, "mean_difference": -9.91, "mean_absolute_difference_as_percent_of_the_mean_size": 8.0, "mean_absolute_difference_in_changes_between_members_as_percent_of_their_mean_size": 38.9}, "ωB97M(2) against ωB97M-V": {"on_each_member's_sign": {"agree": 7, "disagree": 0}, "on_each_pair's_order": {"agree": 20, "disagree": 1}, "mean_difference": 17.6, "mean_absolute_difference_as_percent_of_the_mean_size": 5.0, "mean_absolute_difference_in_changes_between_members_as_percent_of_their_mean_size": 21.2}, "CCSD(T) against ωB97M-V": {"on_each_member's_sign": {"agree": 7, "disagree": 0}, "on_each_pair's_order": {"agree": 18, "disagree": 1, "too_close_to_tell": 2}, "mean_difference": 15.9, "mean_absolute_difference_as_percent_of_the_mean_size": 4.9, "mean_absolute_difference_in_changes_between_members_as_percent_of_their_mean_size": 22.4}}}, {"quantity": "the length of the bond that breaks, in Å", "methods_and_checks": ["Relaxed in PBE0-D3(BJ), in the DFT code. On 33 measured gas-phase bond lengths, PBE0-D3(BJ) is off by a mean of 0.009 Å (0.5%), and passes the marks that were set beforehand."], "members": [{"member": "TiCl3(NHtBu)", "PBE0-D3(BJ)": 1.828}, {"member": "ZrCl3(NHtBu)", "PBE0-D3(BJ)": 1.98}, {"member": "HfCl3(NHtBu)", "PBE0-D3(BJ)": 1.976}, {"member": "VCl3(NHtBu)", "PBE0-D3(BJ)": 1.783}, {"member": "SiCl3(NHtBu)", "PBE0-D3(BJ)": 1.68}, {"member": "GeCl3(NHtBu)", "PBE0-D3(BJ)": 1.79}, {"member": "SnCl3(NHtBu)", "PBE0-D3(BJ)": 1.991}]}]}